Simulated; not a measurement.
{"formula": "Ba2PdGa3", "space_group": "Pmm2", "property": "electric field gradients and quadrupole couplings", "method": {"name": "r²SCAN", "program": "our DFT code", "known_error": "In our tests on 74 crystals, none a known magnet or with a U, 83 quadrupole couplings lay typically 10% from the measured ones, but small ones can be far off, and in four salts with nearly degenerate d orbitals Fe's Mössbauer splittings were mostly 1.6 to 3 times too large."}, "notes": ["The gradients are for atoms at rest. Vzz is the tensor's principal value of largest size. A coupling is the size of eQVzz/h, for the isotope's tabulated quadrupole moment Q (Stone, IAEA, INDC(NDS)-0833, 2021). A site's number counts its element's sites in the structure's order.", "The gradient at Pd is what is left of large parts that cancel. In our repeats of gradients over 0.3 × 10²¹ V/m² that passed our other checks, our DFT code's and VASP's sizes differed by over a quarter at 3 of 36 sites of Pd and 12 of 55 of Pt.", "The gradients are those of the magnetic state, whose order, uneven filling of the orbitals or slight distortion can give a site a gradient or an asymmetry that the structure's symmetry forbids. Where it makes a site's atoms differ, the largest is given. An NQR line leaves out the hyperfine field of that order, which would split it."], "caution": "Some of these results are doubtful; see the notes after them.", "structure": {"cell": {"a": 4.411, "b": 4.942, "c": 7.711}, "sites": [["Ba", "1a", 0, 0, 0], ["Ba", "1c", 0.5, 0, 0.4871], ["Pd", "1b", 0, 0.5, 0.327], ["Ga", "1b", 0, 0.5, 0.6607], ["Ga", "1d", 0.5, 0.5, 0.1571], ["Ga", "1d", 0.5, 0.5, 0.823]], "relaxed_in": "r²SCAN", "starting_structure": "a calculated one from the Alexandria database"}, "values": {"sites": {"Ba1": {"Vzz_1e21_V_per_m2": -8.15, "asymmetry": 0.54, "isotope": "137Ba", "quadrupole_coupling_size_MHz": 46.5, "highest_NQR_line_MHz": 24.4}, "Ba2": {"Vzz_1e21_V_per_m2": -9.69, "asymmetry": 0.16, "isotope": "137Ba", "quadrupole_coupling_size_MHz": 55.3, "highest_NQR_line_MHz": 27.8}, "Pd": {"Vzz_1e21_V_per_m2": 9.76, "asymmetry": 0.29, "isotope": "105Pd", "quadrupole_coupling_size_MHz": 156, "highest_NQR_line_MHz": 46.0}, "Ga1": {"Vzz_1e21_V_per_m2": 5.92, "asymmetry": 0.73, "Vzz_axis": "along b", "isotope": "69Ga", "quadrupole_coupling_size_MHz": 24.5, "highest_NQR_line_MHz": 13.3}, "Ga2": {"Vzz_1e21_V_per_m2": 5.03, "asymmetry": 0.19, "Vzz_axis": "along b", "isotope": "69Ga", "quadrupole_coupling_size_MHz": 20.8, "highest_NQR_line_MHz": 10.5}, "Ga3": {"Vzz_1e21_V_per_m2": -4.1, "asymmetry": 0.6, "Vzz_axis": "along a", "isotope": "69Ga", "quadrupole_coupling_size_MHz": 16.9, "highest_NQR_line_MHz": 8.97}}}, "ground_state": {"method": "r²SCAN", "program": "our DFT code", "energy_above_hull_meV_per_atom": 53, "magnetic_order": "antiferromagnetic"}, "notes_on_the_results": {"notes": ["By Löwdin's projections, Ga1's p orbital along the axis of Vzz holds 0.70 electrons, and the two across it 0.75 each on average; Ga2's p orbital along the axis of Vzz holds 0.69 electrons, and the two across it 0.72 each on average; Ga3's p orbital along the axis of Vzz holds 0.77 electrons, and the two across it 0.74 each on average. These counts move charge from anions to cations, so they compare only between sites with like neighbours, and to about 0.03 electron. In our tests an imbalance of under 0.2 electron followed the gradient poorly.", "At Ba1, Ba2 and Pd, a coarser mesh of k-points may change the gradient by up to a quarter, or by 0.04 × 10²¹ V/m² where it is small.", "The remaining notes are on the crystal's structure and ground state.", "Only some starts reach its moments, and DFT often gives such a metal moments that the real one lacks, so this one's may not be real."]}, "run_times": {"this_property": ["Our DFT code, r²SCAN single point with electric field gradients, 2 runs (12 atoms, spin-polarised): 36 s (288 k-points) and 2.8 min (600 k-points) on 16 vCPUs.", "Our DFT code, r²SCAN single point (12 atoms, 288 k-points, spin-polarised): 99 s on 16 vCPUs (Intel Xeon).", "Together these used 81 vCPU-minutes."]}}